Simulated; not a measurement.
{"formula": "MnZrSe3", "space_group": "C2/m", "property": "magnetic ground state among collinear orders", "method": {"name": "r²SCAN", "program": "dft", "known_error": "On insulators without a U in our tests, it told rightly whether a magnet has a net moment or is an antiferromagnet in 124 of 135, missed measured ordered moments by 0.4 μB on average, and gave an order to 9 of 22 that really have none. Its competing phases and elements may have used any of our builds. Put on one zero, their energies agreed within 0.13 meV per atom in nine of ten, but about one magnetic run in fifty ended in another state."}, "notes": ["The moments are spins alone, and a site's is that within a sphere whose radius is about 0.4 of its atom's shortest bond.", "A label such as Se1 counts that element's sites, in the structure's order."], "caution": "Some of these results are doubtful; see the notes after them.", "structure": {"cell": {"a": 6.604, "b": 11.887, "c": 6.619, "beta": 109.81}, "sites": [["Mn", "4g", 0, 0.1636, 0], ["Zr", "4h", 0, 0.3391, 0.5], ["Se", "4i", 0.2522, 0, 0.2524], ["Se", "8j", 0.2459, 0.3201, 0.2496]], "relaxed_in": "r²SCAN", "starting_structure": "a calculated one from the Alexandria database"}, "values": {"magnetic_order": "antiferromagnetic", "kind_of_order_is_decided_in_this_method": true, "net_moment_μB_per_formula_unit": 0.0, "site_moments_μB": {"Mn": [4.37, -4.37], "Se1": [0.03, -0.03], "Se2": [0.03, -0.03, 0.0]}, "list_of_orders": [{"order": "the ground state's order (spins opposed in 1/3 of the Mn–Mn pairs at 3.89 Å, all at 6.60 Å, none at 6.62 Å and half at 6.64 Å)", "energy_meV_per_magnetic_atom": -12.0}, {"order": "spins opposed in none of the Mn–Mn pairs at 3.89 Å, none at 6.60 Å, all at 6.62 Å and all at 6.64 Å", "energy_meV_per_magnetic_atom": -11.7}, {"order": "spins opposed in 2/3 of the Mn–Mn pairs at 3.89 Å, none at 6.60 Å, all at 6.62 Å and none at 6.64 Å", "energy_meV_per_magnetic_atom": -11.6}, {"order": "spins opposed in 2/3 of the Mn–Mn pairs at 3.89 Å, none at 6.60 Å, none at 6.62 Å and all at 6.64 Å", "energy_meV_per_magnetic_atom": -9.5}, {"order": "spins opposed in all of the Mn–Mn pairs at 3.89 Å, none at 6.60 Å, all at 6.62 Å and none at 6.64 Å", "energy_meV_per_magnetic_atom": -8.1}, {"order": "parallel spins", "energy_meV_per_magnetic_atom": 0}]}, "ground_state": {"method": "r²SCAN", "program": "dft", "energy_above_hull_meV_per_atom": 85}, "notes_on_the_results": {"notes": ["By their coarse meshes of k-points, the list's energies can be several meV off.", "Spins are opposed in 1/3 of the Mn–Mn pairs at 3.89 Å. The spins form (110) layers 1.8 to 3.7 Å apart, two up and two down.", "This is the lowest state found from 12 collinear starts. The list's distances and energies, per Mn, are from rougher runs with fewer k-points, on the structure relaxed from parallel spins. With the full k-points, and relaxed only where that promised a gain, this state lies 11.7 meV per Mn below parallel spins. Relaxing this order promised next to no gain, so its structure is the one to which the parallel start relaxed. The list leaves out further states, from −7.3 up.", "Without a U, the gap in r²SCAN of a compound with moments on an open d shell can be several times too narrow."]}}